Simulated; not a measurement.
{"formula": "LiSrGa", "space_group": "I4/mmm", "property": "relaxed structure and formation energy", "method": {"name": "r²SCAN", "program": "dft", "known_error": "On alloys and other crystals with few anions or none in our tests, it missed measured formation enthalpies by 0.05 eV per atom and volumes by 1.5% on average. Its competing phases and elements may have used any of our builds. Put on one zero, their energies agreed within 0.13 meV per atom in nine of ten, but about one magnetic run in fifty ended in another state."}, "notes": ["A learned potential took the relaxation's first steps, and DFT finished it. No distortion of lower symmetry was looked for, except any that an order of spins or orbitals brings, so the crystal may be unstable against one.", "The hull is built from a list of measured and predicted phases of these elements, in the same method. Most of those were relaxed by a learned potential and then loosely by DFT, which in a few left the potential's cell as it was.", "The states at the Fermi level are averaged over about 0.1 eV.", "The formation energy is relative to bcc Li, fcc Sr (ferromagnetic in r²SCAN, unlike the real metal; the moments lower that metal by about 8 meV per Sr atom) and α-Ga.", "Our list of phases has no other structure of this formula, so none was compared."], "values": {"formation_energy_eV_per_atom": -0.364, "energy_above_hull_meV_per_atom": 0, "cohesive_energy_eV_per_atom": 2.43, "band_gap_eV": 0.0, "states_at_fermi_level_per_eV_per_atom": 0.32, "unenhanced_sommerfeld_coefficient_mJ_per_K2_per_mol_of_atoms": 0.76, "density_g_per_cm3": 3.46, "volume_Å3_per_atom": 26.3, "magnetic_order": "none", "dimensions_of_bonding": 3, "is_polar": false, "nearest_neighbours_Å": {"Ga–Ga": 2.58, "Li–Ga": 2.7, "Sr–Ga": 3.34}, "neighbours": {"Li": "4 Ga at 2.70 Å, 4 Li at 3.35 Å and 4 Sr at 3.38 Å", "Sr": "5 Ga (1 at 3.34 and 4 at 3.53 Å), 4 Li at 3.38 Å and 4 Sr at 4.01 Å", "Ga": "1 Ga at 2.58 Å, 4 Li at 2.70 Å and 5 Sr (1 at 3.34 and 4 at 3.53 Å)"}, "lowest_mixture_of_other_formulas": [{"formula": "Li5Sr3Ga5", "space_group": "R-3m", "share_of_atoms": 0.435, "formation_energy_eV_per_atom": -0.394, "structure_is_from": "OQMD"}, {"formula": "Sr8Ga7", "space_group": "P2_13", "share_of_atoms": 0.355, "formation_energy_eV_per_atom": -0.481, "structure_is_from": "the Materials Project"}, {"formula": "Li23Sr6", "space_group": "Fm-3m", "share_of_atoms": 0.209, "formation_energy_eV_per_atom": -0.008, "structure_is_from": "the Materials Project"}], "energy_above_that_mixture_meV_per_atom": -20}, "structure": {"cell": {"a": 4.731, "c": 14.099}, "sites": [["Li", "4c", 0, 0.5, 0], ["Sr", "4e", 0, 0, 0.1717], ["Ga", "4e", 0, 0, 0.4084]], "relaxed_in": "r²SCAN", "before_relaxation": {"source": "a calculated one from the Open Quantum Materials Database", "space_group": "I4/mmm", "cell": {"a": 4.72, "c": 14.153}, "sites": [["Li", "4c", 0, 0.5, 0], ["Sr", "4e", 0, 0, 0.1709], ["Ga", "4e", 0, 0, 0.4073]]}}, "notes_on_the_results": {"notes": ["The relaxed crystal is itself among the listed phases, one from OQMD.", "No moments survive from a start with parallel spins."]}, "run_times": {"relaxation_and_ground_state": ["The learned potential PET-MAD, first guess at the structure, which DFT may not use (6 atoms): 17 s on 4 vCPUs (AMD EPYC).", "r²SCAN single point, 4 runs (6 atoms): from 10 s (576 k-points) to 23 s (75 k-points, spin-polarised) on 4 vCPUs (Intel Xeon), summing to 59 s.", "r²SCAN relaxation (6 atoms, 243 k-points, 5 steps): 13 s on 4 vCPUs (Intel Xeon).", "r²SCAN single point with band energies (6 atoms, 288 k-points, bands at 153 k-points): 14 s on 4 vCPUs (Intel Xeon).", "Together these used 6.9 vCPU-minutes."]}}